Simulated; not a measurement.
{"step": "I2* → 2 I*", "face": "CoSi₂(110)", "about": "Part of a network of reactions for the thermal atomic layer deposition of CoSi2 on itself. The slab was cut from the crystal at rev-vdW-DF2's lattice (a = 5.349 Å), and is 7.6 Å thick, with its lowest 60% of atoms held and Co and Si outermost. In rev-vdW-DF2 its surface energy is 16% above that of the lowest face that was tried, (111), at chemical potentials midway between those of the film's equilibria with its two neighbouring solids. In rev-vdW-DF2's tests of this slab with Cl, CO and an adatom, a finer k-mesh than the energies' moved an energy of adsorption by up to 0.03 eV (1.8%), a wider cell (where the site was the same) by 0.02 eV (1.3%), and more held layers by 0.03 eV (1.8%), where the percentages are of those energies' mean size.", "method": "Plane-wave PAW DFT in our DFT code. rev-vdW-DF2 made the structures and vibrations, from starts that learned potentials proposed, and r²SCAN+rVV10, optB88-vdW and RPBE are single points on those structures. optB88-vdW is close kin to rev-vdW-DF2, so their agreement shows little, and RPBE has no dispersion, so it binds large fragments too weakly. A star marks what is adsorbed. Each fragment is alone in its cell on a clean face, where a film that grows is crowded and rough. Energies are electronic, with no zero-point energy unless they say so. The slab is Co30Si60, with its lowest 54 atoms held, in a cell of 1.21 nm² by 25 Å, with a dipole correction. Its k-mesh is 2×2 shifted for structures and 3×3 shifted for energies, which are extrapolated from a Gaussian smearing of 0.2 eV. Each energy had a search for lower electronic states. rev-vdW-DF2's also tested for a magnet, and the other methods have spin only where it found one. Wavenumbers are with the slab held still, so by the reduced mass the stretch of a bond to one of its atoms is too low, by up to about half where that atom is much the lighter. Reactants and products are each at their lowest found, and apart, from runs that aren't among those timed here. Free molecules and solids were relaxed in rev-vdW-DF2 too, in cells and meshes of their own, and each method has one cutoff for them and the slab. Atoms count as bonded within 1.22 times the sum of their covalent radii plus 0.1 Å, and hollows of different stacking aren't told apart.", "search": "The learned potential PET-MAD began 36 scans and 80 guesses with the bonds half made, and refined the lowest, which it also tried at 24 other places. Another learned potential climbed from 32 copies of the lowest tops. DFT tried 1 of the lowest paths, and a lower one may exist. Moves between sites and conformers are taken to be faster than the step. One calculator jumped between all these structures, which is the likely cause of any warning on its trajectory's energy.", "known_errors": ["Against 15 barriers of small molecules on Ru, Rh, Ir and NiAl, derived from measurements (three are those of functionals that match molecular beams, one of them RPBE), the mean absolute error was 0.41 eV (46% of the mean size) in rev-vdW-DF2, 0.50 (55%) in r²SCAN+rVV10, 0.35 (39%) in optB88-vdW and 0.16 (18%) in RPBE. On average rev-vdW-DF2 put the 7 from the gas 0.56 eV (77%) too low, the 5 splittings on the surface 0.29 eV (31%) too low and the 3 recombinations 0.28 eV (22%) too high. In rev-vdW-DF2, 29 differences between them of over 0.2 eV (0.87 on average) were 58% off, and 86% had the right sign. So rev-vdW-DF2 missed our pass mark (0.2 eV and 25%, with differences under 50% off and 85% right in sign). RPBE met it. Trends between faces are barely tested. No measured case had a halogen, a precursor or a large ligand, or was on Mo or a silicide.", "A random 162 steps were searched again on PET-MAD alone, about three times as hard and from another seed. In rev-vdW-DF2 its top was over 0.1 eV lower (about 14% of a typical barrier) in 24, and that much higher in 11. Only 10 of the lower ones were converged saddles that lead to the products, and those were at most 0.5 eV lower.", "As a test of the program alone, VASP made r²SCAN+rVV10 single points on the same structures for 1099 steps of smaller fragments without spin. Its barriers differed from our DFT code's by a mean 0.004 eV (0.6% of their mean size), and by at most 0.03."], "outcome": "On the lowest proposed path DFT found no saddle, and its start relaxed straight to the products. The top is no stationary point: DFT relaxed it with its reacting coordinates held where PET-MAD's path was highest, and with springs on any other bond within the adsorbate that was about to part.", "top_above_the_free_molecule_eV": {"rev-vdW-DF2": -1.23, "r²SCAN+rVV10": -1.36, "optB88-vdW": -1.24, "RPBE": -0.65, "range": "0.71 eV, 63% of their mean size (0.13 eV without RPBE)", "signs": "agree"}, "rates": {"about": "By transition-state theory, at kT/h over the highest in free energy of the top and the two sides, with no tunnelling, diffusion or count of equivalent paths. Where two fragments meet, a constant is per site, and is to be multiplied by both coverages. The adsorbate's atoms vibrate harmonically on a rigid slab, with imaginary modes and those under 50 cm⁻¹ raised to that, which understates the entropy of what is loosely bound.", "°C": [200, 300, 400], "backward": {"rev-vdW-DF2_zero_point_change_to_the_top_eV": -0.01, "rev-vdW-DF2_prefactor_over_the_top_at_300_°C_per_s": "2.1e+12", "log10_rate_constant_per_s": {"rev-vdW-DF2": [-6.7, -3.4, -1.1], "r²SCAN+rVV10": [-10.5, -6.5, -3.7], "optB88-vdW": [-6.0, -2.8, -0.6], "RPBE": [-3.0, -0.3, 1.6], "range": [7.5, 6.2, 5.3], "range_without_RPBE": [4.5, 3.7, 3.1]}}}, "in_rev-vdW-DF2": {"apart": {"I*": "I to 1 Co and 1 Si"}, "along_the_path": {"top": {"eV_against_the_top_on_the_structures_mesh": 0.0, "parting_I1–I2_Å": 3.07, "bonded": "I to 1 Co and 2 Si"}, "after": {"eV_against_the_top_on_the_structures_mesh": -1.74, "parting_I1–I2_Å": 4.05, "bonded": "I to 1 Co and 1 Si (×2)"}}, "at_the_top": {"bonds_to_the_slab_Å": {"I2–Co(s)": [2.73], "I2–Si(s)": [2.82, 3.11]}, "own_bonds_Å": {"I1–I2": 3.07}, "bader_charge_e": -0.37, "bader_charges_e": {"I1": -0.3, "I2": -0.07}, "work_function_eV": {"clean": 5.09, "with_it": 6.03}, "d_band_centre_of_the_bonded_atoms_when_clean_eV": -1.17, "largest_move_of_a_slab_atom_Å": 0.14, "wavenumbers_cm-1": "5 7 28 60 67 107", "structure_Å": "I1 0.00 0.00 4.80; I2 0.94 1.10 2.09; Co(s) 2.67 1.48 0.02; Si(s) 2.13 -0.74 -0.11; Si(s) 0.84 2.91 -0.07"}}, "notes": ["I2* has no energy, as it relaxed to 2 I*.", "No barrier was sought between the gas and its adsorbed state."], "run_times": ["a search for a fragment's poses with the learned potential PET-MAD (92 atoms): 227 s on 16 vCPUs (AMD EPYC).", "a search for a step's saddles with the learned potential PET-MAD (92 atoms): 3,001 s on 16 vCPUs (AMD EPYC).", "rev-vdW-DF2 search for a saddle and its ends in our DFT code, with the learned potential PET-MAD choosing the steps (92 atoms): 434 s on 16 vCPUs (AMD EPYC).", "rev-vdW-DF2 relaxation of a slab in our DFT code (90 atoms): 25 s on 16 vCPUs (AMD EPYC).", "rev-vdW-DF2 single point on a slab in our DFT code, with a search for lower electronic states, 3 runs (90 to 92 atoms): 59 to 470 s each on 16 vCPUs (AMD EPYC, Intel Xeon).", "r²SCAN+rVV10 single point on a slab in our DFT code, with a search for lower electronic states, 2 runs (90 to 92 atoms): 132 to 313 s each on 16 vCPUs (AMD EPYC).", "optB88-vdW single point on a slab in our DFT code, with a search for lower electronic states, 2 runs (90 to 92 atoms): 154 to 167 s each on 16 vCPUs (Intel Xeon).", "RPBE single point on a slab in our DFT code, with a search for lower electronic states, 2 runs (90 to 92 atoms): 38 to 54 s each on 16 vCPUs (AMD EPYC, Intel Xeon).", "searches for saddles and their ends with a learned potential, and not DFT (92 atoms): 41 s on one shared H100.", "rev-vdW-DF2 force constants of an adsorbate by finite differences in our DFT code (92 atoms): 175 s on 16 vCPUs (AMD EPYC)."]}